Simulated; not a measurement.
{"formula": "ScIrGa2", "space_group": "Cmcm", "property": "plasma frequency and Fermi velocity", "method": {"name": "r²SCAN", "program": "The DFT code and BoltzTraP2 26.3.1", "known_error": "In our tests on 28 metals, its plasma frequencies missed the measured ones by 13% in the median and were mostly too high, most of all in the magnets Fe and FeSn, at 1.7 and 2.6 times the measured."}, "notes": ["BoltzTraP2 interpolated the bands from 684 irreducible k-points. The sums over the Fermi surface are at 300 K, without spin–orbit coupling. The plasma frequency is Drude's, unscreened. All electrons are taken to have one mean free path λ, which isn't calculated. Correlations that make electrons heavier are left out."], "values": {"plasma_frequency_eV": 4.8, "rms_fermi_velocity_1e5_m_per_s": 5.23, "resistivity_times_mean_free_path_1e-16_ohm_m2": 11.8, "lowest_plasma_frequency_eV": 4.41, "highest_plasma_frequency_eV": 5.35, "resistivity_times_mean_free_path_along_best_axis_1e-16_ohm_m2": 9.84, "resistivity_times_mean_free_path_along_worst_axis_1e-16_ohm_m2": 13.4}, "structure": {"cell": {"a": 4.201, "b": 9.621, "c": 6.615}, "sites": [["Sc", "4c", 0, 0.0826, 0.25], ["Ir", "4c", 0, 0.7969, 0.25], ["Ga", "8f", 0, 0.3667, 0.0506]], "relaxed_in": "r²SCAN", "starting_structure": "a calculated one from the Open Quantum Materials Database"}, "ground_state": {"method": "r²SCAN", "program": "dft", "energy_above_hull_meV_per_atom": 27, "magnetic_order": "none"}, "notes_on_the_results": {"notes": ["The plasma frequency is 5.35 eV along a, 4.60 along c and 4.41 along b, with a root mean square of 4.80. On their own k-mesh, these sums have 0.54 states per eV and atom at the Fermi level.", "The resistivity times λ is 9.84 × 10⁻¹⁶ Ω m² along a, 12.8 along c and 13.4 along b, with a harmonic mean of 11.8."]}, "run_times": {"this_property": ["r²SCAN single point with band energies (8 atoms, 320 k-points, bands at 108 k-points): 19 s on 4 vCPUs (AMD EPYC).", "r²SCAN single point with band energies, 4 runs (8 atoms, 320 k-points): from 9 s (bands at 264 k-points) to 15 s (bands at 684 k-points) on 16 vCPUs (AMD EPYC), summing to 47 s.", "BoltzTraP2, band interpolation and Boltzmann transport, 3 runs (8 atoms, 6 bands): from 6 s (108 irreducible k-points) to 9 s (684 irreducible k-points) on 4 vCPUs (Intel Xeon), summing to 22 s.", "Together these used 15 vCPU-minutes."]}}